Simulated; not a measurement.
{"formula": "Ca3La2Ru2", "space_group": "C2/m", "property": "electric field gradients and quadrupole couplings", "method": {"name": "r²SCAN", "program": "dft", "known_error": "In our tests on 74 crystals, 83 quadrupole couplings of various elements lay typically 10% from the measured ones, and within 25% four times in five, though small ones can be far off."}, "notes": ["The gradients are for atoms at rest. Vzz is the tensor's principal value of largest size. A coupling is the size of eQVzz/h, for the isotope's tabulated quadrupole moment Q (Stone, IAEA, INDC(NDS)-0833, 2021). A site's number counts its element's sites in the structure's order."], "caution": "Some of these results are doubtful; see the notes after them.", "values": {"sites": {"Ca1": {"Vzz_1e21_V_per_m2": 4.56, "asymmetry": 0.22, "isotope": "43Ca", "quadrupole_coupling_size_MHz": 4.5, "highest_NQR_line_MHz": 0.959}, "Ca2": {"Vzz_1e21_V_per_m2": -0.78, "asymmetry": 0.91, "isotope": "43Ca", "quadrupole_coupling_size_MHz": 0.771, "highest_NQR_line_MHz": 0.151}, "La": {"Vzz_1e21_V_per_m2": -14.6, "asymmetry": 0.43, "Vzz_axis": "at 85° to its shortest bond (to Ru)", "isotope": "139La", "quadrupole_coupling_size_MHz": 72.9, "highest_NQR_line_MHz": 15.3}, "Ru": {"Vzz_1e21_V_per_m2": -7.24, "asymmetry": 0.71, "isotope": "101Ru", "quadrupole_coupling_size_MHz": 80.5, "highest_NQR_line_MHz": 22.4}}}, "structure": {"cell": {"a": 12.916, "b": 3.913, "c": 8.987, "beta": 111.94}, "sites": [["Ca", "2a", 0, 0, 0], ["Ca", "4i", 0.1253, 0, 0.4185], ["La", "4i", 0.3168, 0, 0.1918], ["Ru", "4i", 0.3044, 0, 0.794]], "relaxed_in": "r²SCAN", "starting_structure": "a calculated one from the Alexandria database"}, "ground_state": {"method": "r²SCAN", "program": "dft", "energy_above_hull_meV_per_atom": 49, "magnetic_order": "none"}, "notes_on_the_results": {"notes": ["At Ca1, Ca2 and Ru, a coarser mesh of k-points may change the gradient by up to a quarter, or by 0.04 × 10²¹ V/m² where it is small.", "Where the asymmetry is near 1, Vzz's sign and axis say little."]}, "run_times": {"this_property": ["r²SCAN single point with electric field gradients, 2 runs (7 atoms): 17 s (972 k-points) and 24 s (2,112 k-points) on 16 vCPUs (AMD EPYC)."]}}